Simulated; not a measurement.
{"property": "migration barrier of a dopant or an impurity", "host": "Sc2O3", "host_structure": "bixbyite", "guest": "Cr", "defect": "interstitial Cr", "charge": 3, "unpaired_electrons": 3, "choice_of_charge": "A rough first look in r²SCAN tried the charges +3, +2, +1 and 0. This one was taken as the lowest of those over part of the gap. It needn't be the stable one at a given Fermi level.", "definition": "The highest point of the lowest path that was found on which the guest can travel without end in at least one direction, counted from the defect's lowest form (a form is a relaxed local minimum), at a fixed charge and spin. As for diffusion in equilibrium, the path needn't pass through that form, though a guest that starts there has to get out of it first. The guest may take a host atom's site while that atom stays beside it (within 3.3 Å for the lowest form, unless the path has a lower one, and about 4.7 Å on the way, or 0.3 Å more in the larger cell). It leaves out the energy to form the defect, and any trapping at others.", "method": "Plane-wave PAW DFT in our DFT code, on the host's r²SCAN lattice, with the supercell fixed and all atoms free. Forms were relaxed from many starts and joined by climbing-image elastic bands, in r²SCAN at 420 eV, in 80 sites with one mean-value k-point. The search then went on from its low forms and hops in 320 sites with the Γ point. In all it took 149 relaxations and 131 bands in r²SCAN. r²SCAN's barrier is from single points on the deciding structures, at 520 eV with one mean-value k-point. HSE06's adds to each of those the change from r²SCAN to HSE06 in the 80-site cell, where both relaxed the forms and the bands. HSE06 had no search of its own. The number of unpaired electrons was held, and a path on which it changes could be lower. A charged cell has a uniform background, and no correction, which would nearly cancel in a barrier. There is no zero-point, thermal, spin–orbit or added dispersion term.", "known_errors": "Against measured barriers of interstitials, r²SCAN missed 13 in covalent semiconductors, mostly silicon, by 0.11 eV on average (at worst 0.75 too low); 5 of H, Li and He in TiO₂, SnO₂ and In₂O₃ by 0.42 eV on average (at worst 1.15 too low); and 10 loosely measured ones, most in nitrides, by 0.43 eV on average (at worst 1.15 too low). HSE06 did about as well. None was of a halogen or in HfO₂, ZrO₂ or Al₂O₃, and a measured barrier can include trapping or be along a harder direction. The search can miss a lower form or path. A second one, with other random starts and twice the effort, moved 3 of 97 barriers by over 0.1 eV. VASP, on the same structures, came within 0.02 eV of 18 r²SCAN barriers of closed-shell defects in hosts with a gap, on average, and 0.11 at worst.", "doubts": ["Some of these results are doubtful; see the notes after them."], "migration_barrier_eV": {"r2SCAN": 2.23, "HSE06": 2.15}, "r2SCAN_barrier_is_for_travel": "in all three dimensions", "directions": {"about": "These are r²SCAN's as relaxed, and those by extent count from form A. Directions and planes are in the conventional cell, and stand for their equivalents, which together may span more dimensions than one path does. All but the lowest had a lighter search, and so are upper bounds.", "r2SCAN_barriers_by_extent_of_travel_eV": {"in all three dimensions": 2.23}}, "path": {"about": "Structures and energies here are r²SCAN's as relaxed, before the final single points, and energies count from form A. A letter stands for all of a form's copies by symmetry, and a hop may be taken either way. Up to five of the lowest forms are listed, with those on the path. Other atoms than those named may lie well off their sites.", "forms": {"A": {"r2SCAN_energy_eV": 0.0, "is": "Cr between the sites. Nearest to the guest are 6 O at 1.98 to 2.05 Å."}, "B": {"r2SCAN_energy_eV": 0.11, "is": "Cr between the sites. Nearest to the guest are 6 O at 1.99 Å."}, "C": {"r2SCAN_energy_eV": 1.12, "is": "Cr between the sites. Nearest to the guest are 6 O at 1.90 to 2.13 Å."}, "D": {"r2SCAN_energy_eV": 1.13, "is": "Cr 0.3 Å from a site of Sc, with a displaced Sc atom 2.5 Å from it. Nearest to the guest are 3 O at 1.92 Å and 3 O at 2.18 to 2.19 Å."}, "E": {"r2SCAN_energy_eV": 1.19, "is": "Cr 0.3 Å from a site of Sc, with a displaced Sc atom 2.6 Å from it. Nearest to the guest are 5 O at 1.92 to 2.10 Å."}, "F": {"r2SCAN_energy_eV": 1.96, "is": "Cr between the sites. Nearest to the guest are 5 O at 1.88 to 2.02 Å."}}, "hops": [{"hop": 1, "between": ["A", "F"], "largest_moves": "Cr by 1.1 Å", "r2SCAN_energies_along_it_eV": [0.0, 0.48, 1.45, 2.2, 1.96]}, {"hop": 2, "between": ["F", "C"], "largest_moves": "Cr by 1.4 Å and Sc by 1.1 Å", "r2SCAN_energies_along_it_eV": [1.96, 2.23, 2.09, 1.73, 1.12], "is_the_highest": true, "its_moments_or_occupations_change_on_the_way": true}], "a_sequence_of_hops_that_repeats": [1, 2, 2, 1], "at_the_highest_saddle": "Nearest to the guest are 5 O at 1.87 to 2.06 Å and 1 O at 2.33 Å."}, "r2SCAN_as_relaxed_by_sites_in_the_supercell_eV": {"80": 2.63, "320": 2.23, "80, for the larger cell's form and saddle": 2.63}, "structures": {"about": "The cells are the host's r²SCAN ones. The atoms are those within 4.5 Å of the guest, in Å from it, as r²SCAN relaxed them. The saddle needn't lie beside the lowest form.", "space_group": "Ia-3 (206)", "conventional_cell_ang": [[9.835, 0.0, 0.0], [0.0, 9.835, 0.0], [0.0, 0.0, 9.835]], "supercell_ang": [[-9.835, 9.835, 9.835], [9.835, -9.835, 9.835], [9.835, 9.835, -9.835]], "lowest_form": ["Cr 0.00 0.00 0.00", "O -1.97 0.05 -0.06", "O 0.06 -1.98 -0.05", "O 0.05 0.06 1.98", "O -0.22 0.07 -2.04", "O 0.07 2.04 0.22", "O 2.04 -0.22 -0.07", "Sc -1.50 -1.50 1.50", "Sc -1.37 1.75 -1.38", "Sc 1.75 1.38 1.37", "Sc 1.38 -1.37 -1.75", "O 2.78 2.41 -0.11", "O 0.11 2.78 -2.41", "O 2.41 0.11 -2.78", "O -2.68 -0.28 2.58", "O -0.28 -2.58 2.68", "O -2.58 -2.68 0.28", "Sc -3.33 1.25 1.25", "Sc 1.25 -1.25 3.33", "Sc -1.25 -3.33 -1.25", "O 0.09 -2.63 -2.75", "O -2.63 2.75 -0.09", "O 2.75 0.09 2.63", "Sc 1.26 3.69 -0.90", "Sc 0.90 1.26 -3.69", "Sc 3.69 0.90 -1.26", "Sc -1.26 0.89 3.73", "Sc -3.73 -1.26 -0.89", "Sc 0.89 -3.73 1.26", "Sc -1.25 3.70 1.25", "Sc 3.70 -1.25 1.25", "Sc -1.25 -1.25 -3.70", "O -2.15 2.38 2.60", "O -2.60 -2.15 -2.39", "O 2.39 -2.60 2.15", "O -2.58 2.36 -2.84", "O 2.36 2.84 2.58"], "highest_saddle": ["Cr 0.00 0.00 0.00", "O -0.02 1.37 -1.27", "O 0.08 -1.37 1.39", "O -1.59 -0.78 -0.96", "O 0.85 1.29 1.32", "O 1.78 -0.79 -0.68", "O -1.71 1.24 0.97", "Sc 2.57 0.57 0.62", "Sc -1.08 -0.01 2.53", "Sc -1.35 -2.47 0.33", "Sc -0.55 2.79 0.17", "Sc -0.93 0.24 -2.75", "O -2.55 -1.18 1.66", "Sc -3.36 0.16 0.24", "O 0.18 -3.39 -0.65", "O 0.61 -1.06 -3.33", "O 2.97 1.81 -0.90", "Sc 1.40 -2.54 -2.15", "Sc 1.53 2.36 -2.32", "O 3.08 -0.96 1.77", "Sc 1.52 -1.97 2.81", "O 0.13 -0.77 3.97", "O 0.62 3.89 -1.18", "O 0.24 1.60 -3.86", "Sc 3.61 -2.35 0.35", "O -2.10 3.74 -0.66", "Sc 1.56 3.02 2.73", "O 0.16 4.12 1.55", "O -2.50 -3.46 -1.13", "O -2.48 1.50 -3.33", "O -2.12 -1.19 -3.73"]}, "notes_on_the_results": {"doubts": ["r²SCAN's barrier changed by -0.40 eV from the smaller supercell to the larger, so it may not be converged in the cell's size."]}, "warnings_in_any_run_including_those_set_aside": {"cutoff_below_recommended": "The cutoff of 420 eV is below the recommended 500 eV.", "changed_orbitals": "An atom's p, d or f electrons moved to other orbitals or atoms between two SCF runs.", "changed_spin": "The magnetic moment of an atom or the cell changed by 0.4 Bohr magnetons between two SCF runs.", "neb_electronic_states": "The barrier may be based on energies from two different electronic states.", "neb_end_point": "The last end point is at least 1.202 eV higher than another geometry on the same side of the energy maximum, so the barrier from this end point is underestimated."}, "run_times": ["a first look at one charge, with several r²SCAN relaxations side by side, in our DFT code (81 atoms): 601 s on 16 vCPUs (AMD EPYC).", "a stretch of the search, which is many r²SCAN relaxations and elastic bands, in our DFT code, 2 runs (81 atoms): 4,558 to 6,962 s each on 16 vCPUs (AMD EPYC).", "a stretch of the search, which is many r²SCAN relaxations and elastic bands, in our DFT code, 2 runs (81 to 321 atoms): 5,557 to 6,478 s each on 32 vCPUs (AMD EPYC).", "r²SCAN single point, in our DFT code, 4 runs (81 atoms): 21 to 36 s each on 16 vCPUs (AMD EPYC).", "r²SCAN single point, at the higher cutoff and on the finer mesh, in our DFT code, 4 runs (321 atoms): 256 to 464 s each on 16 vCPUs (AMD EPYC).", "relaxations in r²SCAN and then in HSE06, in our DFT code, 2 runs (81 atoms): 167 to 174 s each on 16 vCPUs (AMD EPYC).", "elastic bands in r²SCAN and then in HSE06, with their ends' relaxations, in our DFT code, 2 runs (81 atoms): 1,177 to 1,469 s each on 16 vCPUs (AMD EPYC).", "HSE06 single point, in our DFT code (81 atoms): 133 s on 16 vCPUs (AMD EPYC)."]}